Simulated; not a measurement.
{"formula": "Ti5Al2C3", "space_group": "R-3m", "property": "relaxed structure and formation energy", "method": {"name": "r²SCAN", "program": "dft", "known_error": "On alloys and other crystals with few anions or none in our tests, it missed measured formation enthalpies by 0.05 eV per atom and volumes by 1.5% on average. Its competing phases and elements may have used one too. Put on one zero, their energies agreed within 0.13 meV per atom in nine of ten, but about one magnetic run in fifty ended in another state."}, "notes": ["A learned potential took the relaxation's first steps, and DFT finished it. No distortion of lower symmetry was looked for, except any that an order of spins or orbitals brings, so the crystal may be unstable against one.", "The hull is built from a list of measured and predicted phases of these elements, in the same method. Most of those were relaxed by a learned potential and then loosely by DFT, which in a few left the potential's cell as it was.", "In our tests the cohesive energies of 22 transition metals missed by 0.4 eV per atom on average, and a compound carries its elements' errors in proportion.", "The states at the Fermi level are averaged over about 0.1 eV.", "A label such as Ti1 counts that element's sites, in the structure's order.", "The formation energy is relative to ω-Ti (lower in r²SCAN than its usual form), fcc Al and graphite.", "Our list of phases has no other structure of this formula, so none was compared."], "values": {"formation_energy_eV_per_atom": -0.846, "energy_above_hull_meV_per_atom": 0, "cohesive_energy_eV_per_atom": 6.19, "band_gap_eV": 0.0, "states_at_fermi_level_per_eV_per_atom": 0.31, "unenhanced_sommerfeld_coefficient_mJ_per_K2_per_mol_of_atoms": 0.74, "density_g_per_cm3": 4.16, "volume_Å3_per_atom": 13.15, "magnetic_order": "none", "dimensions_of_bonding": 3, "is_polar": false, "nearest_neighbours_Å": {"Ti–C": 2.07, "Ti–Al": 2.88}, "neighbours": {"Ti1": "6 C at 2.19 Å and 12 Ti (6 at 2.96 and 6 at 3.06 Å) [TiC₆ octahedron]", "Ti2": "3 C at 2.11 Å, 3 Al at 2.88 Å and 9 Ti (3 at 2.89 and 6 at 3.06 Å)", "Ti3": "3 C at 2.07 Å, 3 Al at 2.90 Å and 9 Ti (3 at 2.96 and 6 at 3.06 Å)", "Al": "6 Ti (3 at 2.88 and 3 at 2.90 Å) and 6 Al at 3.06 Å [anticuboctahedron]", "C1": "6 Ti at 2.11 Å [CTi₆ octahedron, angles 87 to 93°]", "C2": "6 Ti (3 at 2.07 and 3 at 2.19 Å) [CTi₆ octahedron, angles 88 to 96°]"}, "lowest_mixture_of_other_formulas": [{"formula": "Ti3AlC2", "space_group": "P6_3/mmc", "share_of_atoms": 0.6, "formation_energy_eV_per_atom": -0.883, "structure_is_from": "the Materials Project"}, {"formula": "Ti2AlC", "space_group": "P6_3/mmc", "share_of_atoms": 0.4, "formation_energy_eV_per_atom": -0.792, "structure_is_from": "the Materials Project"}], "energy_above_that_mixture_meV_per_atom": 0}, "structure": {"cell": {"a": 3.064, "c": 48.534}, "sites": [["Ti", "3a", 0, 0, 0], ["Ti", "6c", 0, 0, 0.1903], ["Ti", "6c", 0, 0, 0.2845], ["Al", "6c", 0, 0, 0.0961], ["C", "3b", 0, 0, 0.5], ["C", "6c", 0, 0, 0.36]], "relaxed_in": "r²SCAN", "before_relaxation": {"source": "a calculated one from the Materials Project", "space_group": "R-3m", "cell": {"a": 3.073, "c": 48.619}, "sites": [["Ti", "3a", 0, 0, 0], ["Ti", "6c", 0, 0, 0.1902], ["Ti", "6c", 0, 0, 0.2848], ["Al", "6c", 0, 0, 0.0961], ["C", "3b", 0, 0, 0.5], ["C", "6c", 0, 0, 0.36]]}}, "notes_on_the_results": {"notes": ["Through its 6 C, Ti1 shares edges with 12 Ti, and corners with 6 Ti (Ti–C–Ti 175°). Through their 3 C, Ti2 and Ti3 each share edges with 3 Ti, and corners with 9 Ti (Ti–C–Ti 93 to 180°). That count leaves out Al.", "The relaxed crystal is itself among the listed phases, one from the Materials Project, and the Materials Project or the COD lists a sample in its space group.", "No lower state came from starting with parallel spins."]}, "run_times": {"relaxation_and_ground_state": ["r²SCAN single point, 5 runs (10 atoms): from 8 s (100 k-points, spin-polarised) to 13 s (289 k-points, spin-polarised, light settings) on 4 vCPUs (Intel Xeon), summing to 51 s.", "r²SCAN relaxation (10 atoms, 361 k-points, 6 steps): 10 s on 4 vCPUs (AMD EPYC 9R45).", "r²SCAN single point with band energies (10 atoms, 338 k-points, bands at 179 k-points): 27 s on 4 vCPUs (Intel Xeon Platinum 8375C).", "Together these used 5.9 vCPU-minutes."]}}